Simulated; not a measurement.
{"formula": "Hf6IrSn", "space_group": "R-3", "property": "Bader charges", "method": {"name": "r²SCAN, with Bader's analysis of the density", "program": "our DFT code", "known_error": "In our tests on over 100 crystals, our DFT code's and VASP's mean charges of an element differed by 0.01 e in the median, and by about 0.3 e at most, in perchlorates, where our DFT code's match a calculation with all the electrons."}, "notes": ["A Bader charge is not an oxidation state: in a salt it's usually smaller, and in an alloy it also counts how the atoms share the space.", "Our own script averages the atoms' charges, and gives any maximum of the density on a bond between two like atoms of a non-metal or metalloid to those atoms.", "Electrons between the atoms, as in an electride, count as an atom's unless the density has a maximum there.", "The values leave out spin–orbit coupling."], "values": {"mean_charges_e": {"Hf": 0.73, "Ir": -2.89, "Sn": -1.49}, "mean_basin_volumes_Å3": {"Hf": 18.2, "Ir": 29.8, "Sn": 28.0}}, "structure": {"cell": {"a": 8.042, "c": 8.944}, "sites": [["Hf", "18f", 0.0162, 0.2427, 0.222], ["Ir", "3a", 0, 0, 0], ["Sn", "3b", 0, 0, 0.5]], "relaxed_in": "r²SCAN", "starting_structure": "a calculated one from the Alexandria database"}, "ground_state": {"method": "r²SCAN", "program": "our DFT code", "energy_above_hull_meV_per_atom": 93, "magnetic_order": "none"}, "run_times": {"this_property": ["Our DFT code, r²SCAN single point with Bader charges (8 atoms, 540 k-points): 33 s on 4 vCPUs (AMD EPYC)."]}}